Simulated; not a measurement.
{"formula": "ScAlO3", "space_group": "P2_1/m", "property": "Seebeck coefficient against doping and temperature", "of": {"carriers": "holes"}, "method": {"name": "Boltzmann equation at a constant relaxation time, on HSE06's bands with spin–orbit coupling, as our own script fitted them to its levels and r²SCAN's", "program": "The DFT code and BoltzTraP2 26.3.1", "known_error": "In our only tests with gaps over 1 eV in r²SCAN, on three oxides and TiCoSb, whose gaps reach 2.2 eV, it fell short of all 14 measured coefficients, typically by a third."}, "notes": ["BoltzTraP2 interpolated the bands from 335 k-points that symmetry leaves distinct, and misses further points near the edges by about 1 meV.", "Each mass is that of one parabolic band with as many holes and the same conductivity or Seebeck coefficient.", "The values without an axis are for grains of all orientations side by side. In so low a symmetry the axes are the conductivity's principal ones, which are found anew at each doping and temperature.", "While one sign of carrier conducts, the coefficient depends on how the relaxation time changes with energy, and not on its length. The second set of values has scattering in proportion to the density of states, which in doped crystals missed measurements by more, nearly always falling short, and sometimes had the wrong sign.", "Doping only moves the Fermi level in the static crystal's bands, which is crude at 10²¹ per cm³. Phonon drag and polarons are left out, and whether the crystal can be so doped or so heated isn't calculated.", "The remaining notes are on the crystal's structure and ground state.", "The gap in r²SCAN is typically 20 to 30% too narrow, by our tests."], "caution": "Some of these results are doubtful; see the notes after them.", "structure": {"cell": {"a": 5.157, "b": 3.236, "c": 7.434, "beta": 107.38}, "sites": [["Sc", "2e", 0.0477, 0.25, 0.3257], ["Al", "2e", 0.475, 0.25, 0.8347], ["O", "2e", 0.1943, 0.25, 0.6122], ["O", "2e", 0.6507, 0.25, 0.1063], ["O", "2e", 0.7651, 0.25, 0.7575]], "relaxed_in": "r²SCAN", "starting_structure": "a calculated one from the Alexandria database"}, "values": {"net_doping_per_cm3": [1e+18, 1e+19, 1e+20, 1e+21], "seebeck_coefficient_microvolt_per_K": {"300 K": [749, 550, 354, 167], "600 K": [828, 630, 432, 236], "900 K": [867, 669, 471, 274]}, "seebeck_coefficient_with_scattering_by_density_of_states_microvolt_per_K": {"300 K": [682, 484, 289, 117], "600 K": [779, 580, 383, 192], "900 K": [831, 632, 434, 240]}, "seebeck_coefficient_by_axis_microvolt_per_K": {"best conducting": {"300 K": [735, 537, 340, 155], "600 K": [816, 618, 420, 226], "900 K": [858, 660, 462, 265]}, "second": {"300 K": [771, 573, 376, 184], "600 K": [840, 642, 444, 246], "900 K": [874, 676, 478, 280]}, "third": {"300 K": [770, 572, 374, 185], "600 K": [846, 647, 449, 253], "900 K": [881, 683, 485, 287]}}, "conductivity_over_relaxation_time_1e18_per_ohm_m_s": {"300 K": [0.01, 0.1, 1.0, 9.6], "600 K": [0.008, 0.08, 0.79, 7.6], "900 K": [0.0064, 0.064, 0.64, 6.2]}, "conductivity_over_relaxation_time_by_axis_1e18_per_ohm_m_s": {"best conducting": {"300 K": [0.019, 0.19, 1.9, 17], "600 K": [0.013, 0.13, 1.3, 12], "900 K": [0.01, 0.1, 1.0, 9.6]}, "second": {"300 K": [0.0068, 0.068, 0.68, 6.9], "600 K": [0.0061, 0.061, 0.61, 5.9], "900 K": [0.0051, 0.051, 0.51, 5.0]}, "third": {"300 K": [0.0051, 0.051, 0.51, 5.1], "600 K": [0.0046, 0.046, 0.46, 4.5], "900 K": [0.004, 0.04, 0.4, 3.9]}}, "fermi_level_below_the_valence_band_top_eV": {"300 K": [-0.16, -0.1, -0.04, 0.03], "600 K": [-0.38, -0.26, -0.14, -0.02], "900 K": [-0.62, -0.45, -0.27, -0.08]}, "conductivity_mass_in_electron_masses": {"300 K": [2.7, 2.7, 2.7, 2.9], "600 K": [3.5, 3.5, 3.6, 3.7], "900 K": [4.4, 4.4, 4.4, 4.6]}, "seebeck_mass_in_electron_masses": {"300 K": [7.2, 7.2, 7.2, 7.2], "600 K": [6.7, 6.7, 6.7, 6.5], "900 K": [6.0, 6.0, 6.0, 5.9]}, "highest_power_factor_over_relaxation_time_1e10_W_per_m_K2_s": {"300 K": 27, "600 K": 42, "900 K": 46}, "doping_at_that_power_factor_per_cm3": {"300 K": 1e+21, "600 K": 1e+21, "900 K": 1e+21}, "seebeck_coefficient_at_that_power_factor_microvolt_per_K": {"300 K": 167, "600 K": 236, "900 K": 274}, "gap_of_these_bands_eV": 6.76}, "ground_state": {"method": "r²SCAN", "program": "dft", "energy_above_hull_meV_per_atom": 31, "magnetic_order": "none"}, "notes_on_the_results": {"notes": ["The bands are r²SCAN's, corrected by a fit to HSE06's own levels at 84 k-points. Near the edges the fit misses a point that is left out of it by about 18 meV, on average.", "The bands have a gap of 6.76 eV, against a gap of 5.43 eV in r²SCAN with spin–orbit coupling.", "Within 0.3 eV of their top, the valence bands have maxima at a point near k = (0, 0.32, 0.5) (2 valleys), at a point near k = (0, 0.31, 0) (2 valleys, 0.09 eV lower), at the zone-boundary point k = (0.5, 0, −0.5) (one valley, 0.14 eV lower) and at Γ (one valley, 0.28 eV lower). Here k is in the reciprocal axes of the conventional cell. Near the conduction band's bottom the fit misses one of HSE06's own levels by 72 meV. Valleys with a barrier of under 15 meV between them count as one.", "The highest power factor is sought among the dopings of 10¹⁷ to 10²¹ per cm³ that give the coefficient the carriers' own sign, and leave the Fermi level within 0.5 eV of the gap. At 300, 600 and 900 K it is still rising at one of those limits.", "The remaining notes are on the crystal's structure and ground state.", "Another structure of this formula, a measured one (COD 1544886) in space group Pnma, lies 17 meV per atom below the crystal."]}, "run_times": {"this_property": ["r²SCAN+SOC single point with band energies, 6 runs (10 atoms, 80 k-points): from 6 s (bands at 14 k-points) to 16 s (bands at 135 k-points) on 16 vCPUs (AMD EPYC), summing to 58 s.", "Gaussian-process model of a hybrid's correction to the bands, 4 runs: 2 to 3 s each on 4 vCPUs (AMD EPYC), summing to 11 s.", "HSE06+SOC single point with band energies, 3 runs (10 atoms, 50 k-points, light settings): from 46 s (bands at 20 k-points) to 55 s (bands at 26 k-points) on 16 vCPUs (AMD EPYC), summing to 2.5 min.", "BoltzTraP2, band interpolation and Boltzmann transport (10 atoms, 12 bands, 335 irreducible k-points): 9 s on 4 vCPUs (AMD EPYC).", "BoltzTraP2, band interpolation and search for valleys (10 atoms, 12 bands, 335 irreducible k-points): 4 s on 4 vCPUs (AMD EPYC).", "Together these used 57 vCPU-minutes."]}}